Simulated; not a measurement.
{"formula": "Ni2RuPt", "space_group": "P4/mmm", "property": "relaxed structure and formation energy", "method": {"name": "r²SCAN", "program": "dft", "known_error": "On alloys and other crystals with few anions or none in our tests, it missed measured formation enthalpies by 0.05 eV per atom and volumes by 1.5% on average. Its competing phases and elements may have used any of our builds. Put on one zero, their energies agreed within 0.13 meV per atom in nine of ten, but about one magnetic run in fifty ended in another state."}, "notes": ["A learned potential took the relaxation's first steps, and DFT finished it. No distortion of lower symmetry was looked for, except any that an order of spins or orbitals brings, so the crystal may be unstable against one.", "The values with spin–orbit coupling rest on a further run, with no atom moved. All the others leave it out.", "The hull is built from a list of measured and predicted phases of these elements, in the same method. Most of those were relaxed by a learned potential and then loosely by DFT, which in a few left the potential's cell as it was.", "In our tests the cohesive energies of 22 transition metals missed by 0.4 eV per atom on average, and a compound carries its elements' errors in proportion.", "The states at the Fermi level are averaged over about 0.1 eV.", "The formation energy is relative to ferromagnetic fcc Ni, hcp Ru and fcc Pt.", "Our list of phases has no other structure of this formula, so none was compared."], "structure": {"cell": {"a": 2.644, "c": 7.138}, "sites": [["Ni", "2g", 0, 0, 0.2407], ["Ru", "1c", 0.5, 0.5, 0], ["Pt", "1d", 0.5, 0.5, 0.5]], "relaxed_in": "r²SCAN", "before_relaxation": {"source": "a calculated one from the Alexandria database", "space_group": "P4/mmm", "cell": {"a": 2.667, "c": 7.265}, "sites": [["Ni", "2g", 0, 0, 0.2406], ["Ru", "1c", 0.5, 0.5, 0], ["Pt", "1d", 0.5, 0.5, 0.5]]}}, "values": {"formation_energy_eV_per_atom": 0.027, "energy_above_hull_meV_per_atom": 105, "cohesive_energy_eV_per_atom": 5.29, "band_gap_eV": 0.0, "states_at_fermi_level_per_eV_per_atom": 0.77, "unenhanced_sommerfeld_coefficient_mJ_per_K2_per_mol_of_atoms": 1.83, "density_g_per_cm3": 13.76, "volume_Å3_per_atom": 12.48, "magnetic_order": "none", "formation_energy_with_spin_orbit_eV_per_atom": 0.029, "band_gap_with_spin_orbit_eV": 0.0, "states_at_fermi_level_with_spin_orbit_per_eV_per_atom": 0.77, "dimensions_of_bonding": 3, "is_polar": false, "nearest_neighbours_Å": {"Ni–Ru": 2.54, "Ni–Pt": 2.63}, "neighbours": {"Ni": "4 Ru at 2.54 Å, 4 Pt at 2.63 Å and 4 Ni at 2.64 Å [cuboctahedron]", "Ru": "8 Ni at 2.54 Å and 4 Ru at 2.64 Å [cuboctahedron]", "Pt": "8 Ni at 2.63 Å and 4 Pt at 2.64 Å [cuboctahedron]"}, "shortest_distances_of_other_pairs_Å": {"Ru–Pt": 3.57}, "lowest_mixture_of_other_formulas": [{"formula": "Ni3Pt", "space_group": "Pm-3m", "share_of_atoms": 0.5, "formation_energy_eV_per_atom": -0.09, "structure_is_from": "the Materials Project"}, {"formula": "NiPt", "space_group": "P4/mmm", "share_of_atoms": 0.25, "formation_energy_eV_per_atom": -0.132, "structure_is_from": "the Materials Project"}, {"formula": "Ru", "share_of_atoms": 0.25}], "energy_above_that_mixture_meV_per_atom": 105}, "notes_on_the_results": {"notes": ["No lower state came from starting with parallel or opposed spins."]}, "run_times": {"relaxation_and_ground_state": ["The learned potential PET-OMat, first guess at the structure, which DFT may not use (4 atoms): 7 s on 4 vCPUs (Intel Xeon).", "r²SCAN single point, 11 runs: from 6 s (4 atoms, 600 k-points, light settings) to 20 s (8 atoms, 300 k-points, spin-polarised, light settings) on 4 vCPUs (Intel Xeon), summing to 2.1 min.", "r²SCAN relaxation (4 atoms, 726 k-points, 6 steps): 12 s on 4 vCPUs (Intel Xeon).", "r²SCAN relaxation (4 atoms, 4,332 k-points, 5 steps): 8 s on 16 vCPUs (AMD EPYC).", "r²SCAN single point with band energies (4 atoms, 864 k-points, bands at 355 k-points): 15 s on 4 vCPUs (Intel Xeon).", "r²SCAN single point with density of states (4 atoms, 3,200 k-points): 29 s on 4 vCPUs (Intel Xeon).", "r²SCAN+SOC single point with density of states (4 atoms, 3,200 k-points): 32 s on 16 vCPUs (Intel Xeon).", "Together these used 23 vCPU-minutes."]}}